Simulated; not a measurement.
{"formula": "SrYPd2Al4", "space_group": "Amm2", "property": "optical response and colour of a metal", "method": {"name": "r²SCAN", "program": "dft", "known_error": "In our tests on 21 metals, its reflectance near 633 nm missed the measured one by 4 percentage points in the median, but by 19 to 28 in copper, TiN and AuAl₂, and in an earlier test by 38 in VN."}, "notes": ["The spectrum is that of independent particles, without local fields or spin–orbit coupling. The free electrons' damping isn't calculated, but taken as 0.1 eV. The transitions between bands are smeared by 0.1 eV, and their lifetimes, which would smooth peaks and dips, are left out.", "A reflectance is a flat surface's at normal incidence, and the colour is that of its mirror reflection in daylight. They and ε are means over polarisations. The film is free-standing and has that mean ε, and the sunlight is AM1.5G. The sphere is far smaller than the wavelength, and a value for a range is a mean over photon energy.", "The lowest plasmon is taken as the first energy at which ε₁ rises through zero with an ε₂ under 2, or under 5 if that zero is sharp. The strongest peak of energy loss can lie far higher. Over 8 eV ε₁ often grazes zero, so the plasmon can be many eV wide, and another zero could have counted. Its energy hasn't been tested against measurement."], "structure": {"cell": {"a": 7.225, "b": 4.22, "c": 10.825}, "sites": [["Sr", "2a", 0, 0, 0], ["Y", "2b", 0.5, 0, 0.1128], ["Pd", "2a", 0, 0, 0.2737], ["Pd", "2b", 0.5, 0, 0.839], ["Al", "4c", 0.1984, 0, 0.7207], ["Al", "4c", 0.3129, 0, 0.3887]], "relaxed_in": "r²SCAN", "starting_structure": "a calculated one from the Open Quantum Materials Database"}, "values": {"unscreened_plasma_energy_of_free_electrons_eV": 3.96, "least_unscreened_plasma_energy_over_polarisations_eV": 3.5, "polarisation_of_plasmon_and_onset": "along b", "lowest_plasmon_eV": 13.59, "interband_onset_eV": null, "reflectance_percent": {"450 nm": 51, "550 nm": 51, "633 nm": 51, "650 nm": 51}, "permittivity_at_633_nm": {"ε1": -0.92, "ε2": 15}, "interband_ε2": {"0.5 eV": 77, "0.75 eV": 38, "1 eV": 23, "1.25 eV": 22, "1.5 eV": 17, "2 eV": 15, "3 eV": 10, "5 eV": 5.3}, "plasmonic_quality_−ε1/ε2_at_633_nm": 0.06, "colour_CIELAB": {"L*": 77, "a*": 0, "b*": -1, "C*": 1}, "sunlight_absorbed_by_an_opaque_piece_percent": 42, "daylight_through_a_10_nm_film_percent": 29, "width_of_hyperbolic_range_eV": 0.0, "absorption_of_a_small_sphere_in_water_um2_per_um3": {"400 to 700 nm": 20, "700 to 1350 nm": 7.0}, "mean_interband_ε2_from_800_to_2500_nm": 31}, "ground_state": {"method": "r²SCAN", "program": "dft", "energy_above_hull_meV_per_atom": 45, "magnetic_order": "none"}, "notes_on_the_results": {"notes": ["The free electrons' plasma energy is 3.96 eV (3.5 along a, 4.7 along b and 3.6 along c). The plasmon is given for light polarised along b, where the crystal conducts best. That polarisation's ε₁ first rises through zero at 3.78 eV, but with an ε₂ of 6.9 that is too damped to count as a plasmon. The lowest zero that is sharp, or has little loss, is the plasmon at 13.59 eV.", "For light polarised along b, the ε₂ of the transitions between bands is already over 1 at 0.3 eV, the lowest energy that is looked at, so no onset is given. A clear window, in which it stays under 1 just above the plasmon, is looked for only where the plasmon lies under 5 eV.", "At 633 nm, by axis, ε is −0.04 + 13i along a, −5.3 + 15i along b and 2.6 + 18i along c. Depending on the polarisation, it reflects 46% along a, 57% along b and 50% along c, a contrast of 11 points.", "The absorption of a small sphere of it in water has no strong, clear peak between 0.5 and 5 eV, but rises to 82 μm² per μm³ by 5 eV. The sphere's plasmon needs ε₁ near −3.5 and a small ε₂.", "From 4.38 eV to 5.77 eV, ε₁ is negative for one polarisation and positive for another, and that is the widest of several such stretches. But to count as hyperbolic it has to be larger in size than ε₂ in both, and no such range is 0.05 eV wide. Within that stretch it comes nearest at 5.04 eV, where ε is −1.9 + 4.1i along a, −1.8 + 6.9i along b and 1.2 + 5.0i along c."]}, "run_times": {"this_property": ["r²SCAN single point with independent-particle optics (8 atoms, 360 k-points, 104 bands, k·p interpolation between the k-points): 2.0 min on 4 vCPUs (AMD EPYC)."]}}